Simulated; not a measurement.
{"formula": "PdCrF6", "space_group": "R-3", "property": "electric field gradients and quadrupole couplings", "method": {"name": "r²SCAN+U (U = 1 eV on Cr)", "program": "dft", "known_error": "In our tests on 74 crystals, none a known magnet or with a U, 83 quadrupole couplings lay typically 10% from the measured ones, but small ones can be far off, and in four salts with nearly degenerate d orbitals Fe's Mössbauer splittings were mostly 1.6 to 3 times too large."}, "notes": ["The gradients are for atoms at rest. Vzz is the tensor's principal value of largest size. A coupling is the size of eQVzz/h, for the isotope's tabulated quadrupole moment Q (Stone, IAEA, INDC(NDS)-0833, 2021).", "The remaining notes are on the crystal's structure and ground state.", "r²SCAN+U can choose the wrong magnetic order, or give one to a crystal that really has none."], "caution": "The crystal's structure or ground state is in some doubt; see the notes after the results.", "values": {"sites": {"Pd": {"Vzz_1e21_V_per_m2": null}, "Cr": {"Vzz_1e21_V_per_m2": -4.57, "asymmetry": 0.34, "Vzz_axis": "towards a neighbouring F", "isotope": "53Cr", "quadrupole_coupling_size_MHz": 16.6, "highest_NQR_line_MHz": 8.45}, "F": {"Vzz_1e21_V_per_m2": 18.1, "asymmetry": 0.41}}}, "structure": {"cell": {"a": 4.924, "c": 13.676}, "sites": [["Pd", "3a", 0, 0, 0], ["Cr", "3b", 0, 0, 0.5], ["F", "18f", 0.0211, 0.348, 0.0863]], "relaxed_in": "r²SCAN+U (U = 1 eV on Cr)", "starting_structure": "a calculated one from the Open Quantum Materials Database"}, "ground_state": {"method": "r²SCAN+U", "program": "dft", "energy_above_hull_meV_per_atom": 42, "magnetic_order": "antiferromagnetic"}, "notes_on_the_results": {"notes": ["In 10²¹ V/m², Vzz comes out as −18.5 (asymmetry 0.44) at Pd. That isn't given as a value, since it's what is left of large parts that cancel, on which our codes have disagreed.", "By Löwdin's projections, Cr's d orbitals hold 4.02 electrons, and dxy + dx²−y² − (dxz + dyz)/2 − dz² is −0.06, with z along the axis of Vzz. These counts move charge from anions to cations, so they compare only between sites with like neighbours, and to about 0.03 electron. A positive imbalance makes Vzz more positive, but uneven p orbitals, which aren't counted, often outweigh it.", "The gradients are those of the magnetic state, whose order, uneven filling of the orbitals or slight distortion can give a site a gradient or an asymmetry that the structure's symmetry forbids. Where it makes a site's atoms differ, the largest is given. Vzz runs from +12.4 to +18.1 at F. An NQR line leaves out the hyperfine field of that order, which would split it.", "The remaining notes are on the crystal's structure and ground state.", "In its magnetic order, a distortion strains the crystal by up to 2.7% and shifts atoms by up to 0.07 Å, which is averaged out in the structure that is given.", "The crystal has moments on Pd, which has no U, and in our tests on such compounds the gap in r²SCAN+U was typically a third of HSE06's."]}, "run_times": {"this_property": ["r²SCAN+U single point with electric field gradients (16 atoms, 200 k-points, spin-polarised): 19 s on 16 vCPUs (AMD EPYC).", "r²SCAN+U single point (16 atoms, 200 k-points, spin-polarised): 28 s on 16 vCPUs (AMD EPYC).", "Together these used 13 vCPU-minutes."]}}